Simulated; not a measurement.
{"formula": "Mn2FeWO6", "space_group": "P1", "property": "refractive index and optical absorption", "method": {"name": "r²SCAN+U by independent particles, moved to HSE06's gap, without excitons, local fields, phonons or spin–orbit coupling", "program": "dft", "known_error": "We have no test on magnets, and in our tests on 54 other crystals with direct gaps over 1.2 eV, it missed the refractive index measured below the gap by 3% on average."}, "notes": ["In a magnet one shift for all transitions is crude, and those within an ion's own shell, which colour many such crystals, are missing. If p, d or f levels of W form a band edge, spin–orbit coupling mixes them, which can brighten a weak or forbidden transition, though not one that parity forbids, and can shrink the spread between polarisations.", "Spin–orbit coupling, which is left out, narrows the band gap by an estimated 0.10 eV, and may move the onsets by as much.", "The onsets share the error of HSE06's gap. In our tests on 44 magnetic insulators of 3d metals, HSE06 missed the measured gap, mostly an edge of absorption, by 0.7 eV on average, and was usually too wide.", "The remaining notes are on the crystal's structure and ground state.", "In our tests on oxides, the gap in r²SCAN with a U missed measured ones by 0.5 eV on average, and was about as often too wide as too narrow.", "With spin–orbit coupling a gap in r²SCAN+U is usually too narrow, so it needn't be nearer the real one than the gap without.", "r²SCAN+U can choose the wrong magnetic order, or give one to a crystal that really has none.", "With a U, an order of the d orbitals can distort a crystal far more than it really does."], "caution": "The crystal's structure or ground state is in some doubt; see the notes after the results.", "structure": {"cell": {"a": 5.286, "b": 5.292, "c": 5.53, "alpha": 117.43, "beta": 91.47, "gamma": 119.3}, "sites": [["Mn", "1a", 0, 0, 0], ["Mn", "1a", 0.4924, 0.9878, 0.4832], ["Fe", "1a", 0.7721, 0.5458, 0.3273], ["W", "1a", 0.2812, 0.5622, 0.8446], ["O", "1a", 0.0814, 0.7246, 0.1222], ["O", "1a", 0.1636, 0.7042, 0.6334], ["O", "1a", 0.3989, 0.4705, 0.1294], ["O", "1a", 0.5325, 0.4597, 0.6456], ["O", "1a", 0.6447, 0.0335, 0.1154], ["O", "1a", 0.9291, 0.1087, 0.6475]], "relaxed_in": "r²SCAN+U (U = 1.7 eV on Mn, 2.5 eV on Fe and 3 eV on W)", "starting_structure": "a calculated one from the Materials Project"}, "values": {"refractive_index_at_long_wavelengths": 2.32, "electronic_permittivity": 5.38, "refractive_index_at_589_nm": 2.55, "refractive_index_at_589_nm_by_polarisation": {"at 27° from c": 2.44, "at 25° from a": 2.57, "nearly perpendicular to the ac plane": 2.65}, "birefringence_at_long_wavelengths": 0.089, "birefringence_at_589_nm": 0.212, "abbe_number": null, "onset_of_direct_absorption_at_1_per_μm_eV": 2.3, "onset_above_band_gap_eV": 0.09, "onset_of_direct_absorption_at_10_per_μm_eV": 2.9, "direct_absorption_at_589_nm_per_μm": 0, "efficiency_of_an_ideal_solar_cell_0.5_μm_thick_by_direct_absorption_percent": 16.0}, "ground_state": {"method": "r²SCAN+U", "program": "dft", "energy_above_hull_meV_per_atom": 33, "magnetic_order": "antiferromagnetic"}, "notes_on_the_results": {"notes": ["Every transition is moved up by 0.46 eV, which makes the least direct gap 2.25 eV, as in HSE06. The band gap in HSE06 is 2.21 eV, and without phonons nothing is absorbed between the two.", "The transition across r²SCAN+U's least direct gap is weak: its Kane energy 2|p|²/m is 0.02 eV, as a mean over polarisations. No transition at that point up to 3.0 eV higher has a mean Kane energy of 1 eV.", "Some polarisation reaches 1 per μm at 2.28 eV, and at 2.37 eV all of them do, a spread of 0.08 eV.", "Up to 9 eV, the mean ε₂, smoothed, has peaks of 3.8 at 3.5 eV, 3.5 at 4.4 eV and 4.5 at 6.4 eV.", "The mean index rises by 0.1763 from 656 to 486 nm, for an Abbe number of 8.8, which doesn't count, since the crystal absorbs at or near those wavelengths.", "Sunlight (AM1.5G) offers 10.4 mA/cm² above the band gap of 2.21 eV, of which a film 500 nm thick on a mirror, with no reflection at its front, absorbs 9.1. With only the radiative loss of a perfect absorber with that gap, a film's efficiency would be 16.0%.", "The remaining notes are on the crystal's structure and ground state.", "The crystal's relaxation began in space group R3 with 10 atoms in the primitive cell, and didn't keep that symmetry.", "The lowest calculated mixture of competing phases rests on the fitted energy of Fe, with which that metal's compounds are usually off by 0.1 eV for each of its atoms, and seldom by over 0.3. Alloys and other metal-rich compounds of Fe are left out in r²SCAN+U, and one of them might lower the mixture."]}, "run_times": {"this_property": ["HSE06 single point with band energies, 2 runs (20 atoms, 32 k-points, bands at 3 k-points, spin-polarised): 5.7 to 6.0 min each on 16 vCPUs (AMD EPYC).", "PBEsol+U single point, 2 runs (20 atoms, 12 k-points, spin-polarised): 18 to 33 s each on 4 vCPUs (Intel Xeon).", "PBEsol+U search for the lowest filling of the orbitals (20 atoms, 12 k-points, spin-polarised, light settings): 58 s on 4 vCPUs (Intel Xeon).", "r²SCAN+U single point with independent-particle optics, 2 runs (20 atoms, 196 k-points, spin-polarised): 3.5 min (1 k-point for the optics, 68 empty bands) and 33 min (93 empty bands) on 16 vCPUs (AMD EPYC).", "Together these used 13 vCPU-hours."]}}